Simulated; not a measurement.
{"material": "amorphous Zr₄₆Sc₂₂Hf₁₈Al₁₄ oxide", "family": "amorphous high-κ oxides", "design": {"base": "Zr", "second": "Al", "second_percent": 14, "third": "Hf", "third_percent": 18, "fourth": "Sc", "fourth_percent": 22, "nitrogen": 0}, "nominal_atomic_percent": {"Al": 4.96, "Hf": 6.38, "O": 64.54, "Sc": 7.8, "Zr": 16.31}, "method": "One cell of this glass, which learned potentials quenched from the melt and DFT then relaxed. One cell's values scatter about the glass's. Springs kept the hot anions from pairing. So fast a quench leaves more disorder than a real glass has, and the composition may really crystallise or unmix. VASP then calculated the cells in r²SCAN+rVV10 at one k-point, without spin. A learned potential proposes how the ions follow a strain or a field, and directions in which it slides are pinned. That can leave one cell's modulus a fifth too high. The moduli are Voigt's averages, an upper bound. Neighbours are counted within 1.32 times the cation's usual distance to its three nearest anions, and their means are over the cations. The mean bond length averages each kind of bond's median. The formation energy is from the elements' crystals and molecules, with no correction. The electrons' responses are plain r²SCAN's. The spectrum is of independent electrons on a finer mesh, with the empty bands raised by HSE06's shift. Tauc's line is fitted where α is 30,000 to 200,000 per cm, and no gap is given where it ends well below the cells' lowest transitions. The index is at 633 nm, from ε∞ in a finite field, with that spectrum's dispersion.", "check_against_measurements": {"summary": "Against measurements on dense films and bulk glasses of oxides and oxynitrides, this method's mean error, and its root-mean-square error in a change, were: density 1% low and 5% (45 cases); Young's modulus 18% low and 21% (29 cases); index 1% high and 3% (34 cases); dielectric constant κ 3% low and 37% (76 cases); Tauc gap 13% low and 23% (31 cases, and 1 with no value). Over amorphous materials of all sorts, they were 1% high and 2% for 50 bond lengths, and 1% high and 13% for 53 coordination numbers. No formation energy or thermal conductivity was compared.", "properties": {"density": {"bar": "met", "least_change_taken_as_resolved": "12%"}, "Young's modulus": {"bar": "missed, with an error in a change of 21% (23% among films), against a bar of 11% and 64% for predicting no change", "least_change_taken_as_resolved": "26%"}, "refractive index": {"bar": "missed, with an error in a change of 4.1% among films, against a bar of 3.5% and 19% for predicting no change", "least_change_taken_as_resolved": "7%"}, "dielectric constant κ": {"bar": "missed, with an error in a change of 37% (45% among films), against a bar of 15% and 90% for predicting no change", "least_change_taken_as_resolved": "57%"}, "Tauc gap": {"bar": "missed, with an error in a change of 23%, against a bar of 9% and 39% for predicting no change", "least_change_taken_as_resolved": "26%"}, "mean bond length": {"bar": "missed, with an error in a change of 2.7% among films, against a bar of 2% and 22% for predicting no change", "least_change_taken_as_resolved": "4%"}, "mean coordination number": {"bar": "missed, with an error in a change of 13% (15% among films), against a bar of 10% and 69% for predicting no change", "least_change_taken_as_resolved": "17%"}}}, "known_limit": "In the comparison with measurements, five of nine films with much La or Zr had a calculated κ of 1.6 to 1.8 times the measured one, though two of LaLuO₃ had a third too little. So a rise in κ that comes from adding either may not be real.", "atoms_in_the_cell": {"Al": 4, "Hf": 7, "O": 64, "Sc": 8, "Zr": 16}, "density_g_per_cm3": 5.812, "youngs_modulus_gpa": 153.581, "mean_coordination": 6.286, "mean_bond_length_angstrom": 2.108, "formation_energy_ev_per_atom": -3.653, "static_dielectric_constant": 20.726, "refractive_index": 2.104, "tauc_gap_ev": 5.177, "bulk_modulus_gpa": 124.634, "shear_modulus_gpa": 59.315, "electronic_dielectric_constant": 4.289, "hse06_gap_between_levels_at_gamma_ev": 4.904, "failures": [], "structure_from_the_learned_potential": {"cubic_cell_side_angstrom": 10.655, "positions_angstrom": {"Al": [[4.303, 5.48, 3.95], [1.596, 7.197, 2.865], [7.9, 6.606, 10.494], [2.801, 8.081, 8.566]], "Hf": [[6.869, 8.118, 4.903], [2.688, 3.022, 5.179], [8.493, 6.383, 7.223], [0.304, 4.206, 7.312], [7.798, 0.172, 3.63], [10.268, 9.343, 5.11], [6.264, 3.509, 10.03]], "O": [[9.647, 9.964, 10.382], [5.709, 6.235, 4.842], [0.133, 10.406, 3.336], [6.38, 1.927, 6.287], [6.595, 7.475, 6.939], [7.826, 4.819, 0.068], [10.425, 6.031, 6.565], [8.689, 7.323, 9.056], [6.369, 8.613, 2.877], [4.26, 4.44, 5.714], [10.084, 4.294, 1.351], [3.08, 6.83, 4.095], [9.111, 4.17, 3.991], [0.253, 2.696, 8.808], [8.315, 6.498, 5.015], [2.522, 4.89, 0.53], [9.219, 0.568, 5.406], [0.84, 4.054, 5.253], [5.172, 4.741, 8.642], [1.049, 7.993, 9.004], [3.363, 9.701, 8.864], [8.849, 1.817, 3.186], [6.486, 3.776, 3.192], [6.16, 7.038, 10.586], [6.95, 4.86, 6.754], [2.836, 7.235, 1.533], [0.415, 7.664, 1.51], [4.985, 6.281, 2.431], [6.871, 10.104, 5.38], [8.416, 7.806, 1.019], [3.313, 6.863, 9.677], [9.108, 4.784, 8.308], [9.495, 1.966, 0.34], [2.303, 3.831, 7.49], [3.415, 7.318, 7.044], [8.379, 10.63, 8.333], [9.459, 2.913, 6.465], [0.465, 0.06, 8.366], [1.2, 10.395, 1.001], [1.445, 2.549, 0.548], [4.795, 8.729, 4.746], [1.265, 1.54, 5.792], [1.204, 9.368, 6.411], [3.753, 1.85, 6.511], [7.837, 2.479, 8.98], [8.689, 8.927, 3.838], [8.01, 10.368, 1.597], [1.228, 2.354, 3.298], [5.992, 0.955, 3.39], [5.124, 2.051, 9.154], [2.649, 9.4, 3.414], [4.937, 4.012, 0.782], [3.637, 1.54, 3.954], [0.675, 7.77, 4.353], [3.565, 10.111, 6.273], [4.566, 9.273, 1.015], [2.594, 1.405, 9.23], [3.456, 4.002, 3.278], [3.759, 1.219, 1.311], [9.232, 8.47, 6.669], [0.96, 5.578, 3.041], [6.823, 2.236, 0.907], [0.707, 5.052, 9.459], [6.259, 10.371, 10.138]], "Sc": [[8.318, 3.4, 2.126], [10.326, 5.768, 4.571], [5.044, 3.057, 7.289], [7.256, 4.752, 4.784], [5.016, 0.44, 5.261], [0.6, 1.004, 10.167], [1.424, 6.673, 10.556], [2.216, 3.493, 9.52]], "Zr": [[1.405, 3.948, 1.969], [6.61, 8.892, 0.887], [5.182, 6.062, 6.964], [10.233, 2.314, 4.654], [4.304, 8.271, 2.768], [9.973, 9.28, 1.644], [4.346, 5.989, 0.549], [8.149, 1.463, 7.062], [4.241, 0.331, 10.153], [2.775, 8.446, 5.439], [9.696, 3.835, 10.017], [8.036, 0.779, 10.284], [2.061, 0.524, 2.606], [2.197, 0.508, 7.342], [9.988, 9.058, 8.489], [4.993, 2.51, 2.471]]}}, "structure_relaxed_by_dft": {"cubic_cell_side_angstrom": 10.627, "positions_angstrom": {"Al": [[4.354, 5.44, 3.958], [1.63, 7.243, 2.865], [7.89, 6.57, 10.531], [2.749, 8.067, 8.571]], "Hf": [[6.885, 8.013, 4.871], [2.755, 3.035, 5.237], [8.499, 6.369, 7.211], [0.263, 4.143, 7.23], [7.76, 0.167, 3.68], [10.246, 9.326, 5.154], [6.183, 3.529, 10.087]], "O": [[9.618, 10.018, 10.426], [5.767, 6.131, 4.856], [0.15, 10.416, 3.399], [6.579, 1.886, 6.305], [6.609, 7.42, 6.924], [7.797, 4.777, 0.109], [10.416, 5.975, 6.518], [8.662, 7.284, 9.082], [6.383, 8.533, 2.872], [4.263, 4.427, 5.795], [10.12, 4.556, 1.198], [3.103, 6.764, 4.108], [9.182, 4.23, 3.733], [10.288, 2.439, 8.434], [8.336, 6.411, 5.029], [2.539, 4.869, 0.488], [9.251, 0.589, 5.472], [0.908, 4.024, 5.164], [5.069, 4.732, 8.692], [1.004, 7.937, 9.016], [3.337, 9.68, 8.872], [8.753, 1.828, 3.207], [6.493, 3.744, 3.243], [6.149, 7.034, 10.585], [6.887, 4.779, 6.81], [2.859, 7.213, 1.521], [0.45, 7.711, 1.503], [5.003, 6.254, 2.444], [6.858, 9.982, 5.348], [8.404, 7.811, 1.043], [3.26, 6.84, 9.666], [9.067, 4.782, 8.295], [9.304, 2.1, 0.47], [2.222, 3.566, 7.398], [3.403, 7.289, 7.077], [8.435, 0.036, 8.364], [9.273, 3.192, 6.108], [0.544, 10.574, 8.356], [1.185, 10.504, 1.023], [1.103, 2.836, 0.121], [4.8, 8.625, 4.758], [1.298, 1.515, 5.704], [1.255, 9.377, 6.342], [3.9, 1.833, 6.516], [7.601, 2.481, 8.989], [8.712, 8.905, 3.813], [7.946, 10.363, 1.628], [1.149, 2.327, 3.067], [5.945, 0.925, 3.429], [4.931, 2.132, 9.212], [2.59, 9.237, 3.394], [4.884, 4.035, 0.875], [3.584, 1.483, 3.982], [0.65, 7.722, 4.352], [3.605, 10.062, 6.272], [4.546, 9.348, 1.098], [2.494, 1.411, 9.221], [3.514, 3.953, 3.351], [3.617, 1.343, 1.31], [9.235, 8.43, 6.704], [1.062, 5.578, 2.962], [6.675, 2.205, 0.952], [0.827, 4.901, 9.189], [6.206, 10.376, 10.109]], "Sc": [[8.312, 3.422, 2.046], [10.366, 5.742, 4.502], [5.26, 3.012, 7.28], [7.382, 4.584, 4.834], [5.077, 0.43, 5.321], [0.562, 1.009, 10.079], [1.383, 6.603, 10.523], [2.49, 3.521, 9.41]], "Zr": [[1.341, 3.961, 1.861], [6.584, 8.89, 0.893], [5.172, 6.025, 6.968], [10.25, 2.274, 4.534], [4.325, 8.214, 2.794], [9.937, 9.28, 1.713], [4.336, 5.994, 0.561], [8.402, 1.669, 7.206], [4.17, 0.355, 10.177], [2.801, 8.377, 5.449], [9.743, 3.817, 9.95], [7.956, 0.81, 10.314], [2.088, 0.481, 2.694], [2.222, 0.514, 7.294], [9.883, 9.042, 8.559], [4.97, 2.505, 2.505]]}}, "run_times": ["melt and quench on the learned potential PET-MAD-S 1.6 (with VASP's single points, to correct its pressure), 6 runs (96 to 101 atoms): 3,001 to 7,954 s each on 4 vCPUs (AMD EPYC, Intel Xeon).", "r²SCAN+rVV10 relaxation in VASP, 6 runs (96 to 101 atoms): 304 to 2,098 s each on 16 vCPUs (AMD EPYC, Intel Xeon).", "r²SCAN response to a field in VASP, 4 runs (96 to 101 atoms): 1,103 to 2,402 s each on 16 vCPUs (AMD EPYC).", "r²SCAN+rVV10 force constants in VASP, 4 runs (96 to 101 atoms): 690 to 1,096 s each on 16 vCPUs (AMD EPYC, Intel Xeon).", "r²SCAN+rVV10 elastic constants in VASP, 6 runs (96 to 101 atoms): 763 to 1,157 s each on 16 vCPUs (AMD EPYC).", "HSE06 levels in VASP, 4 runs (96 to 101 atoms): 127 to 237 s each on 16 vCPUs (AMD EPYC).", "r²SCAN optical spectrum in VASP, 4 runs (96 to 101 atoms): 633 to 1,221 s each on 16 vCPUs (AMD EPYC, Intel Xeon)."]}